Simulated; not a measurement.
{"formula": "Ti4AlC2", "space_group": "Cmcm", "property": "relaxed structure and formation energy", "method": {"name": "r²SCAN", "program": "dft", "known_error": "On alloys and other crystals with few anions or none in our tests, it missed measured formation enthalpies by 0.05 eV per atom and volumes by 1.5% on average. Its competing phases and elements may have used any of our builds. Put on one zero, their energies agreed within 0.13 meV per atom in nine of ten, but about one magnetic run in fifty ended in another state."}, "notes": ["A learned potential took the relaxation's first steps, and DFT finished it. No distortion of lower symmetry was looked for, except any that an order of spins or orbitals brings, so the crystal may be unstable against one.", "The hull is built from a list of measured and predicted phases of these elements, in the same method. Most of those were relaxed by a learned potential and then loosely by DFT, which in a few left the potential's cell as it was.", "In our tests the cohesive energies of 22 transition metals missed by 0.4 eV per atom on average, and a compound carries its elements' errors in proportion.", "The states at the Fermi level are averaged over about 0.1 eV.", "A label such as Ti1 counts that element's sites, in the structure's order.", "The formation energy is relative to ω-Ti (lower in r²SCAN than its usual form), fcc Al and graphite.", "Our list of phases has no other structure of this formula, so none was compared."], "caution": "Some of these results are doubtful; see the notes after them.", "values": {"formation_energy_eV_per_atom": -0.711, "energy_above_hull_meV_per_atom": 75, "cohesive_energy_eV_per_atom": 6.08, "band_gap_eV": 0.0, "states_at_fermi_level_per_eV_per_atom": 0.44, "unenhanced_sommerfeld_coefficient_mJ_per_K2_per_mol_of_atoms": 1.05, "density_g_per_cm3": 4.36, "volume_Å3_per_atom": 13.21, "magnetic_order": "antiferromagnetic", "kind_of_order_is_decided_in_this_method": true, "net_moment_μB_per_formula_unit": 0.0, "dimensions_of_bonding": 3, "is_polar": false, "nearest_neighbours_Å": {"Ti–C": 2.1, "Ti–Al": 2.62}, "neighbours": {"Ti1": "4 C at 2.22 Å, 12 Ti at 2.95 to 3.33 Å and 2 Al at 3.01 Å", "Ti2": "2 C at 2.18 Å (154° apart), 2 Al at 2.62 Å and 10 Ti (4 at 2.90, 2 at 3.15 and 4 at 3.33 Å) [1 more Al at 3.18 Å]", "Ti3": "3 C (2 at 2.10 and 1 at 2.12 Å), 2 Al at 2.67 Å and 10 Ti at 2.78 to 3.28 Å", "Al": "8 Ti (2 at 2.62, 4 at 2.67 and 2 at 3.01 Å)", "C": "6 Ti at 2.10 to 2.22 Å [CTi₆ octahedron, angles 82 to 98°]"}, "shortest_distances_of_other_pairs_Å": {"Al–Al": 3.15}, "lowest_mixture_of_other_formulas": [{"formula": "Ti3C2", "space_group": "Fddd", "share_of_atoms": 0.357, "formation_energy_eV_per_atom": -0.903, "structure_is_from": "Alexandria"}, {"formula": "Ti3AlC", "space_group": "Pm-3m", "share_of_atoms": 0.357, "formation_energy_eV_per_atom": -0.665, "structure_is_from": "the Materials Project"}, {"formula": "Ti2AlC", "space_group": "P6_3/mmc", "share_of_atoms": 0.286, "formation_energy_eV_per_atom": -0.792, "structure_is_from": "the Materials Project"}], "energy_above_that_mixture_meV_per_atom": 75}, "structure": {"cell": {"a": 3.155, "b": 10.538, "c": 11.121}, "sites": [["Ti", "4a", 0, 0, 0], ["Ti", "4c", 0, 0.4117, 0.25], ["Ti", "8f", 0, 0.2581, 0.6024], ["Al", "4c", 0, 0.1104, 0.25], ["C", "8f", 0, 0.3651, 0.0591]], "relaxed_in": "r²SCAN", "before_relaxation": {"source": "a calculated one from the Alexandria database", "space_group": "Cmcm", "cell": {"a": 3.162, "b": 10.56, "c": 11.166}, "sites": [["Ti", "4a", 0, 0, 0], ["Ti", "4c", 0, 0.4116, 0.25], ["Ti", "8f", 0, 0.258, 0.602], ["Al", "4c", 0, 0.111, 0.25], ["C", "8f", 0, 0.3657, 0.0593]]}}, "notes_on_the_results": {"notes": ["Through its 4 C, Ti1 shares edges with 4 Ti, and corners with 12 Ti (Ti–C–Ti 95 to 175°). Through its 2 C, Ti2 shares corners with 10 Ti (Ti–C–Ti 85 to 161°). Through its 3 C, Ti3 shares edges with 3 Ti, and corners with 9 Ti (Ti–C–Ti 85 to 175°). That count leaves out Al.", "Only some starts reach its moments, and DFT often gives such a metal moments that the real one lacks, so this one's may not be real."]}, "run_times": {"relaxation_and_ground_state": ["The learned potential PET-MAD, first guess at the structure, which DFT may not use (14 atoms): 15 s on 4 vCPUs (AMD EPYC).", "r²SCAN single point, 6 runs (14 atoms): from 12 s (192 k-points, light settings) to 32 s (192 k-points, spin-polarised, light settings) on 4 vCPUs (AMD EPYC), summing to 2.0 min.", "r²SCAN single point, 10 runs: from 9 s (14 atoms, 576 k-points) to 49 s (28 atoms, 288 k-points, spin-polarised) on 16 vCPUs (AMD EPYC), summing to 4.8 min.", "r²SCAN relaxation, 2 runs: 9 s (14 atoms, 192 k-points, 5 steps) and 1.9 min (28 atoms, 288 k-points, spin-polarised, 4 steps) on 16 vCPUs (AMD EPYC).", "r²SCAN single point with band energies (28 atoms, 288 k-points, bands at 218 k-points, spin-polarised): 2.6 min on 16 vCPUs (AMD EPYC).", "Together these used 2.7 vCPU-hours."]}}